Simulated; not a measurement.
{"formula": "SrPd3Si", "space_group": "Imma", "property": "orbital make-up of the electronic states", "method": {"name": "r²SCAN, with Löwdin's projections of the states", "program": "our DFT code", "known_error": "In our tests on 61 crystals, our DFT code and VASP agreed within 0.05 eV on a centre and 1 point on a share nine times in ten, but another choice of orbitals often changes a share by 10 to 60% of itself, and typically moves a centre by 0.1 eV, or by 0.3 for an early metal's d and 0.7 for a metal's p."}, "notes": ["Our DFT code projects the states on free atoms' orbitals, made orthogonal by Löwdin's method, and our own script averages over energy, so counts and shares are approximate.", "A shell's centre is the mean energy of the middle 80% of its filled states, over all its element's atoms, and its marks are the means around their 10% and 90% points. Its count includes its share of the bonds, so a formally empty shell has one too.", "Energies are from the Fermi level, and states are counted down to −12 eV, or −17 for Si 3p. A shell may have gaps between its marks, so its centre is a mean and needn't be a level. Weight in a distant band can pull a mark far out, and the centre too.", "Densities of states are of both spins, and are converged to about 5%, except beside narrow peaks and in dips. Those at the Fermi level are averaged over about 0.1 eV, so beside a steep edge they take in its tail.", "The rest of the states lies in shells that aren't named, such as most elements' outer s, or in no orbital, as between the atoms. Most metals' empty p shells aren't projected on, so their neighbours' counts and shares take in part of that weight.", "The empty d shell of Sr is projected on for the shares, and not for the counts.", "The d shell of Sr is wide enough to take in part of the neighbours' states, so its weight at the Fermi level can be too high."], "caution": "The crystal's structure or ground state is in some doubt; see the notes after the results.", "values": {"filled_shells": {"Pd 4d": {"electrons_per_atom": 9.4, "centre_eV": -3.07, "lower_mark_eV": -4.8, "upper_mark_eV": -1.7}, "Si 3p": {"electrons_per_atom": 3.0, "centre_eV": -3.4, "lower_mark_eV": -5.8, "upper_mark_eV": -0.5}}, "states_at_the_fermi_level_per_eV_per_atom": 0.4, "mean_states_per_eV_per_atom_in_ranges_from_the_fermi_level": {"−1.5 to 0 eV": 0.41, "−0.3 to 0 eV": 0.4, "0 to 0.3 eV": 0.38, "0 to 1.5 eV": 0.33}, "shares_at_the_fermi_level_percent": {"Pd 4d": 33, "Si 3p": 33, "Sr 4d": 10, "the rest": 24}, "states_at_the_fermi_level_per_eV_per_atom_of_its_element": {"Sr 4d": 0.21, "Pd 4d": 0.22, "Si 3p": 0.66}}, "structure": {"cell": {"a": 5.74, "b": 9.139, "c": 7.638}, "sites": [["Sr", "4e", 0, 0.25, 0.4504], ["Pd", "4e", 0, 0.25, 0.8994], ["Pd", "8g", 0.25, 0.5285, 0.25], ["Si", "4a", 0, 0, 0]], "relaxed_in": "r²SCAN", "starting_structure": "a calculated one from the Alexandria database"}, "ground_state": {"method": "r²SCAN", "program": "our DFT code", "energy_above_hull_meV_per_atom": 60, "magnetic_order": "none"}, "notes_on_the_results": {"notes": ["Within 1.5 eV of the Fermi level the density of states, per eV and atom and averaged over about 0.1 eV, is highest (0.85) at the lower end of that range. Within 1.5 eV of the Fermi level it is lowest (0.21) at −0.45 eV.", "The remaining notes are on the crystal's structure and ground state.", "The crystal lies 60 meV per atom above another structure of this formula, one built by analogy with a form of SrPd₃P, in space group P4mm."]}, "run_times": {"this_property": ["Our DFT code, r²SCAN single point with density of states, 2 runs (10 atoms, 7×7×7 k-mesh, 14×14×14 k-mesh for the density of states): 49 to 56 s each on 16 vCPUs (Intel Xeon).", "Of these, the runs added for the analysis of the shells (methods run: r²SCAN) used 13 vCPU-minutes.", "Of these, the runs added for the analysis of the Fermi level (methods run: r²SCAN) used 15 vCPU-minutes.", "A calculation may also rest on runs that weren't added for it."]}}